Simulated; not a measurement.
{"fragment": "cyclo[CH2CH2CH2CHCH]", "formula": "C5H8", "face": "ScSi(010)", "about": "Part of a network of reactions for the thermal atomic layer deposition of ScSi on itself. The slab was cut from the crystal at rev-vdW-DF2's lattice (a = 3.975, b = 9.870, c = 3.658 Å), and is 7.6 Å thick, with its lowest 50% of atoms held and Sc and Si outermost. In rev-vdW-DF2 it had the lowest surface energy of 26 endings of 9 low-index faces that aren't polar, each in its smallest cell, at chemical potentials midway between those of the film's equilibria with its two neighbouring solids. In rev-vdW-DF2's tests of this slab with Cl, CO and an adatom, a finer k-mesh than the energies' moved an energy of adsorption by up to 0.01 eV (0.6%), a wider cell (where the site was the same) by 0.007 eV (0.3%), and more held layers by 0.02 eV (1.1%), where the percentages are of those energies' mean size. Its low work function can bring the program's warning of density in the vacuum, but 7.5 Å more vacuum moved the energies of HN(CH₃)₂, CH₃ and Br by at most 0.001 eV (0.1% of their binding).", "method": "Plane-wave PAW DFT. rev-vdW-DF2 made the structures and vibrations, from starts that learned potentials proposed, and r²SCAN+rVV10, optB88-vdW and RPBE are single points on those structures. optB88-vdW is close kin to rev-vdW-DF2, so their agreement shows little, and RPBE has no dispersion, so it binds large fragments too weakly. A star marks what is adsorbed. Each fragment is alone in its cell on a clean face, where a film that grows is crowded and rough. Energies are electronic, with no zero-point energy unless they say so. The slab is Sc32Si32, with its lowest 32 atoms held, in a cell of 1.16 nm² by 25 Å, with a dipole correction. Its k-mesh is 2×2 shifted for structures and 3×3 for energies, which are extrapolated from a Gaussian smearing of 0.2 eV. Each energy had a search for lower electronic states. rev-vdW-DF2's also tested for a magnet, and the other methods have spin only where it found one. Free molecules and solids were relaxed in rev-vdW-DF2 too, in cells and meshes of their own, and each method has one cutoff for them and the slab. Atoms count as bonded within 1.22 times the sum of their covalent radii plus 0.1 Å, and hollows of different stacking aren't told apart. Wavenumbers are with the slab held still, so by the reduced mass the stretch of a bond to one of its atoms is too low, by up to about half where that atom is much the lighter.", "search": "The learned potential PET-MAD relaxed 112 starts, which were made by docking it at random sites. It then tried 96 changes to the lowest. Another learned potential relaxed 144 more starts. DFT relaxed 5 of the proposed structures.", "known_errors": ["Against 9 binding energies of H, O and small molecules on Ru, Rh and Ir, derived from measurements, the mean absolute error was 0.33 eV (29% of the mean size) in rev-vdW-DF2, 0.49 (43%) in r²SCAN+rVV10, 0.33 (29%) in optB88-vdW and 0.29 (25%) in RPBE. In rev-vdW-DF2, all of them were too strong. RPBE's error is mostly that of NH₃ and two alkanes, which it binds too weakly or not at all. In rev-vdW-DF2, 7 differences between them of over 0.2 eV (0.61 on average) were 25% off, and 100% had the right sign. So rev-vdW-DF2 missed our pass mark (0.2 eV and 25%, with differences under 50% off and 85% right in sign). Trends between faces are barely tested. No measured case had a halogen, a precursor or a large ligand, or was on Mo or a compound.", "A random 75 early fragments were searched again, about three times as hard and from another seed. In rev-vdW-DF2 that found a state over 0.1 eV lower (3% of a mean formation energy) in 6 of them, by at most 0.8 eV. The larger ones among them had had about 50 to 65 starts on PET-MAD, where later ones have 112."], "adsorption_energy_eV": {"reaction": "cyclo[CH2CH2CH2CHCH](g) → cyclo[CH2CH2CH2CHCH]*", "rev-vdW-DF2": -0.86, "r²SCAN+rVV10": -0.93, "optB88-vdW": -0.95, "RPBE": 0.06, "range": "1.01 eV, 144% of their mean size (0.09 eV without RPBE)", "signs": "differ, but only by RPBE's"}, "formation_energy_eV": {"reaction": "5 CH4(g) → cyclo[CH2CH2CH2CHCH]* + 6 H2(g)", "rev-vdW-DF2": 3.95, "r²SCAN+rVV10": 4.5, "optB88-vdW": 3.86, "RPBE": 5.43, "range": "1.57 eV, 35% of their mean size (0.64 eV without RPBE)", "signs": "agree"}, "desorption": {"about": "Whole, by detailed balance with an ideal gas, assuming that every collision sticks with no barrier, on 15 sites a nm². It may react sooner. The adsorbate's atoms vibrate harmonically on a rigid slab, with imaginary modes and those under 50 cm⁻¹ raised to that, which understates the entropy of what is loosely bound.", "°C": [200, 300, 400], "rev-vdW-DF2_zero_point_change_on_adsorbing_eV": -0.07, "free_energy_of_adsorption_at_10_Pa_eV": {"rev-vdW-DF2": [0.38, 0.64, 0.91], "r²SCAN+rVV10": [0.31, 0.57, 0.83], "optB88-vdW": [0.29, 0.56, 0.82]}, "log10_rate_constant_per_s": {"rev-vdW-DF2": [8.0, 9.6, 10.7], "r²SCAN+rVV10": [7.3, 9.0, 10.2], "optB88-vdW": [7.1, 8.9, 10.0], "range": [0.9, 0.7, 0.7]}, "unbound_at_this_structure_or_too_weakly_bound_for_a_rate_in": ["RPBE"]}, "in_rev-vdW-DF2": {"bonded": "C to 2 Sc; C to 1 Sc", "bonds_to_the_slab_Å": {"C1–Sc(s)": [2.33, 2.51], "C3–Sc(s)": [2.27]}, "own_bonds_Å": {"C1–C3": 1.48, "C3–C5": 1.52, "C5–C8": 1.54, "C1–C11": 1.54, "C8–C11": 1.54}, "bader_charge_e": -0.96, "bader_charges_e": {"C1": -0.41, "C3": -0.32, "C5": 0.05, "C8": 0.04, "C11": -0.0}, "work_function_eV": {"clean": 2.93, "with_it": 3.2}, "d_band_centre_of_the_bonded_atoms_when_clean_eV": 1.38, "largest_move_of_a_slab_atom_Å": 0.34, "wavenumbers_cm-1": "58 64 119 142 201 246 296 390 538 570 686 818 840 863 891 908 943 999 1007 1025 1097 1137 1180 1199 1225 1258 1272 1301 1400 1408 1439 2658 2754 2847 2860 2915 2949 2956 2980", "poses_and_their_eV_above_it_on_the_structures_mesh": [["C to 2 Sc; C to 1 Sc", 0.0], ["C to 1 Sc (×2); C to 2 Sc; H to 1 Sc", 0.1], ["C to 2 Sc; C to 1 Sc (×2); H to 1 Sc", 0.1], ["C to 1 Sc (×2)", 0.11]], "structure_Å": "C1 0.00 0.00 2.02; H2 -1.11 0.18 2.09; C3 0.87 1.10 2.49; H4 0.40 2.08 2.67; C5 1.79 0.56 3.58; H6 1.34 0.69 4.59; H7 2.79 1.03 3.60; C8 1.86 -0.94 3.26; H9 2.58 -1.10 2.42; H10 2.18 -1.57 4.10; C11 0.45 -1.28 2.76; H12 0.44 -2.21 2.14; H13 -0.22 -1.47 3.62; Sc(s) -0.93 -1.12 0.20; Sc(s) 1.26 1.28 0.26"}, "run_times": ["a search for a fragment's poses with the learned potential PET-MAD (77 atoms): 445 s on 16 vCPUs (AMD EPYC).", "relaxations with a learned potential, and not DFT (77 atoms): 26 s on one shared H100.", "rev-vdW-DF2 relaxation of a slab, 6 runs (64 to 77 atoms): 66 to 936 s each on 16 vCPUs (AMD EPYC, Intel Xeon).", "rev-vdW-DF2 single point on a slab, with a search for lower electronic states, 3 runs (64 to 77 atoms): 26 to 242 s each on 16 vCPUs (AMD EPYC, Intel Xeon).", "r²SCAN+rVV10 single point on a slab, with a search for lower electronic states, 2 runs (64 to 77 atoms): 99 to 112 s each on 16 vCPUs (AMD EPYC).", "optB88-vdW single point on a slab, with a search for lower electronic states, 2 runs (64 to 77 atoms): 34 to 38 s each on 16 vCPUs (AMD EPYC).", "RPBE single point on a slab, with a search for lower electronic states, 2 runs (64 to 77 atoms): 48 to 67 s each on 16 vCPUs (Intel Xeon).", "rev-vdW-DF2 force constants of an adsorbate by finite differences in the DFT code, 3 runs (77 atoms): 379 to 546 s each on 16 vCPUs (AMD EPYC)."]}